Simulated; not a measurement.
{"formula": "LaNiC2", "space_group": "Amm2", "property": "relaxed structure and ground state", "method": {"name": "PBE", "program": "dft", "in_general": "The crystal is relaxed with density functional theory in a plane-wave PAW code, using PBE, a GGA functional, with spin. DFT starts from a learned potential's guess (PET-MAD or PET-OMat) where that lies near the starting structure, and from the starting structure too where the guess goes far. A few collinear magnetic orders are tried wherever a moment survives, and the relaxation keeps the starting symmetry unless such an order lowers it. All this is at 0 K, for perfectly ordered crystals, without zero-point energy, spin–orbit coupling, a Hubbard U or long-range dispersion forces."}, "structure": {"cell": {"a": 4.002, "b": 4.567, "c": 6.132}, "sites": [["La", "2a", 0, 0, 0], ["Ni", "2b", 0.5, 0, 0.3876], ["C", "4e", 0.5, 0.1491, 0.6989]], "relaxed_in": "PBE", "starting_structure": "a calculated one from the Materials Project", "before_relaxation": {"space_group": "Amm2", "cell": {"a": 3.997, "b": 4.539, "c": 6.119}, "sites": [["La", "2a", 0, 0, 0], ["Ni", "2b", 0.5, 0, 0.389], ["C", "4e", 0.5, 0.1496, 0.6991]]}}, "values": {"volume_Å3_per_atom": 14.01, "density_g_per_cm3": 6.57, "formation_energy_eV_per_atom": -0.254, "band_gap_eV": 0.0, "magnetic_order": "none"}, "notes_on_the_results": {"notes": ["Relaxed LaNiC₂: space group Amm2, 4 atoms in the primitive cell, 14.01 Å³ per atom, 6.57 g/cm³", "Neighbours: La has 8 C (4 at 2.81 and 4 at 2.84 Å), 6 Ni at 3.11 Å and 4 La at 3.82 Å. Ni has 4 C (2 at 1.98 and 2 at 2.03 Å) and 6 La at 3.11 Å. C has 1 C at 1.36 Å, 2 Ni at 1.98 and 2.03 Å and 4 La (2 at 2.81 and 2 at 2.84 Å). The shortest Ni–Ni distance is 3.82 Å.", "Formation energy: −0.254 eV per atom, from double hcp La (space group P6_3/mmc), ferromagnetic fcc Ni (space group Fm-3m) and graphite (space group P6_3/mmc).", "Magnetism: no moments. No lower state came from starting with parallel or opposed spins.", "Band gap (PBE): none, so it is a metal. The density of states at the Fermi level, averaged over about 0.1 eV, is 0.55 per eV per atom."]}, "run_times": {"this_calculation": ["PBE single point, 10 runs: from 4 s (4 atoms, 576 k-points, light settings) to 10 s (8 atoms, 288 k-points, spin-polarised, light settings) on 4 vCPUs (AMD EPYC), summing to 73 s.", "PBE relaxation (4 atoms, 640 k-points, 6 steps): 20 s on 4 vCPUs (AMD EPYC).", "PBE relaxation (4 atoms, 4,032 k-points, 5 steps): 27 s on 16 vCPUs (Intel Xeon).", "PBE single point with band energies (4 atoms, 800 k-points, bands at 598 k-points): 9 s on 4 vCPUs (AMD EPYC).", "Together these used 14 vCPU-minutes."]}}